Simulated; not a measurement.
{"material": "In(101) on CaF₂(110) (fluorite structure)", "family": "metal films on oxides and halides", "design": {"metal": "In(101)", "substrate": "CaF2(110)"}, "interface": "In(101) on CaF₂(110) (fluorite structure)", "metal_structure": "body-centred tetragonal", "model": "A clean film on a clean face, at 0 K. It is strained to a common cell with at least six of its atoms to a layer, and never to a smaller one or a multiple of that, even where the two lattices match, so it usually meets the face at many different sites. The work of adhesion is the work to part them, or twice the metal's surface energy if that is less. The contact angle follows from it by the Young–Dupré equation.", "method": "r²SCAN+rVV10 with PAW at 450 eV, in the DFT code. The learned potential PET-MAD searched for the face's reconstruction and the film's placing, and DFT relaxed the lowest that it found, with the ceramic's lower half held and the film's outer layers rigid. There is no dipole correction. Each material's crystal and surface energy, and an insulator's band edges, were calculated once beforehand, and aren't among this design's timed runs.", "check_against_measurements": {"summary": "The work of adhesion was compared with published wetting, mostly read at second hand (Harding 1970, Ogino 1973, Li 1992, Gladkikh 2015, and others). Nearly all is of liquid drops, whose works were divided by 0.78, the median ratio of the liquids' measured tensions to the calculated surface energies. On 46 pairs, changes were 0.73 J/m² off, against 0.84 for predicting none, but changes of substrate alone were no better than predicting none, and Fe, Co and Ni on silica came out about 1 J/m² too low. So the least change is supported only for a change of metal. A single contact angle, fitted to all pairs, does better, at 0.60. Pairs that reacted in the laboratory were left out, though some are allowed here, such as Ti on MgO. The angle was not scored, and the height and the barrier are unchecked. Three pairs that were found later, on Y₂O₃ and BaTiO₃, were missed by 0.4 to 0.6 J/m², and leave those figures nearly as they are. Only 16 of the listed crystals were compared, so the rest are unchecked, as are films of Sb, Bi and compounds.", "properties": {"work of adhesion": {"bar": "missed, with an error in a change of 0.73 J/m² where at most 0.45 was allowed, and 73% of signs right where 80% were needed", "least_change_taken_as_resolved": "0.8 J/m²"}}, "failed": {"a work of adhesion's change between two substrates": "an error in a change of 0.68 J/m², against a bar of 0.45 and 0.60 for predicting no change"}}, "work_of_adhesion_J_per_m2": 0.42, "work_to_part_J_per_m2": 0.42, "work_to_part_before_sides_relax_J_per_m2": 0.5, "work_to_part_by_PET_MAD_J_per_m2": 0.31, "given_back_as_sides_relax_J_per_m2": {"film": 0.06, "ceramic": 0.02}, "contact_angle_degrees": 101, "metal_surface_energy_J_per_m2": 0.52, "ceramic_surface_energy_mean_of_both_faces_J_per_m2": 0.86, "first_layer_above_highest_ceramic_atom_angstrom": 2.85, "first_layer_to_nearest_ceramic_atom": {"In–F": {"least_angstrom": 2.51, "mean_angstrom": 3.19, "film_atoms": 11, "film_atoms_near_the_least": 3, "near_means_within_angstrom": 0.35}, "In–Ca": {"least_angstrom": 3.4, "mean_angstrom": 3.62, "film_atoms": 11, "film_atoms_near_the_least": 10, "near_means_within_angstrom": 0.35}}, "in_the_top_angstrom_of_a_cell_of_the_bare_face": "2 F and 1 Ca", "area_angstrom2": 103.7, "film_principal_strains": [0.0651, -0.0681], "angle_as_laid_between_film_shortest_in_plane_bond_and_face_shortest_repeat_degrees": 54.7, "k_mesh": [5, 2, 1], "electron_barrier_with_HSE06_edges_eV": 3.72, "ceramic_HSE06_gap_on_its_mesh_eV": 9.53, "barrier_range_over_the_middle_atoms_eV": 0.34, "barrier_definition": "The bulk's HSE06 conduction edge, lined up on the electrostatic potential at the slab's middle atoms, less the slab's r²SCAN+rVV10 Fermi level. The range is the span of those atoms' line-ups. That span is between single sites of a thin, relaxed slab, and isn't the mean's error. In 173 test designs the innermost atoms alone moved the mean by at most about 0.25 eV.", "bulk_HSE06_and_r2SCAN_edges_seconds_on_16_CPUs": 4, "structure_relaxed_by_PET_MAD": {"cell_angstrom": [[0.0, 5.416, 0.0], [-19.149, 0.0, 0.0], [0.0, 0.0, 29.887]], "elements": ["F", "F", "F", "F", "F", "F", "F", "F", "F", "F", "Ca", "Ca", "Ca", "Ca", "Ca", "F", "F", "F", "F", "F", "F", "F", "F", "F", "F", "Ca", "Ca", "Ca", "Ca", "Ca", "F", "F", "F", "F", "F", "F", "F", "F", "F", "F", "Ca", "Ca", "Ca", "Ca", "Ca", "F", "F", "F", "F", "F", "F", "F", "F", "F", "F", "Ca", "Ca", "Ca", "Ca", "Ca", "F", "F", "F", "F", "F", "F", "F", "F", "F", "F", "Ca", "Ca", "Ca", "Ca", "Ca", "In", "In", "In", "In", "In", "In", "In", "In", "In", "In", "In", "In", "In", "In", "In", "In", "In", "In", "In", "In", "In", "In", "In", "In", "In", "In", "In", "In", "In", "In", "In", "In", "In", "In", "In", "In", "In", "In", "In", "In", "In", "In", "In", "In"], "positions_angstrom": [[-13.404, 4.127, 5.501], [-9.575, 4.127, 5.501], [-5.745, 4.127, 5.501], [-1.915, 4.127, 5.501], [-17.234, 4.127, 5.501], [-13.404, 1.294, 5.5], [-9.575, 1.294, 5.5], [-5.745, 1.294, 5.5], [-1.915, 1.294, 5.5], [-17.234, 1.294, 5.5], [-15.319, 0.002, 5.657], [-11.49, 0.002, 5.657], [-7.66, 0.002, 5.657], [-3.83, 0.002, 5.657], [-0.0, 0.002, 5.657], [-15.319, 1.362, 7.443], [-11.49, 1.362, 7.443], [-7.66, 1.362, 7.443], [-3.83, 1.362, 7.443], [-0.0, 1.362, 7.443], [-15.319, 4.058, 7.443], [-11.49, 4.058, 7.443], [-7.66, 4.058, 7.443], [-3.83, 4.058, 7.443], [-0.0, 4.058, 7.443], [-13.404, 2.71, 7.361], [-9.574, 2.71, 7.361], [-5.745, 2.71, 7.361], [-1.915, 2.71, 7.361], [-17.234, 2.71, 7.361], [-13.404, 4.062, 9.341], [-9.574, 4.062, 9.341], [-5.745, 4.062, 9.341], [-1.915, 4.062, 9.341], [-17.234, 4.062, 9.341], [-13.404, 1.354, 9.341], [-9.574, 1.354, 9.341], [-5.745, 1.354, 9.341], [-1.915, 1.354, 9.341], [-17.234, 1.354, 9.341], [-15.319, 0.0, 9.342], [-11.489, 0.0, 9.342], [-7.66, 0.0, 9.342], [-3.83, 0.0, 9.342], [0.0, 0.0, 9.342], [-15.349, 1.357, 11.284], [-11.479, 1.368, 11.249], [-7.631, 1.361, 11.279], [-3.817, 1.354, 11.312], [-0.025, 1.354, 11.312], [-15.276, 4.061, 11.302], [-11.483, 4.062, 11.315], [-7.663, 4.064, 11.309], [-3.864, 4.057, 11.279], [0.001, 4.05, 11.253], [-13.409, 2.694, 11.277], [-9.577, 2.699, 11.259], [-5.743, 2.706, 11.238], [-1.908, 2.725, 11.26], [-17.23, 2.714, 11.289], [-13.363, 4.074, 13.397], [-9.56, 4.065, 13.354], [-5.759, 4.064, 13.3], [-1.917, 4.12, 13.168], [-17.224, 4.108, 13.189], [-13.406, 1.288, 13.164], [-9.564, 1.305, 13.178], [-5.726, 1.344, 13.29], [-1.928, 1.354, 13.39], [-17.259, 1.319, 13.326], [-15.331, 0.01, 13.094], [-11.493, 0.047, 13.07], [-7.675, 0.025, 13.095], [-3.808, -0.026, 13.095], [0.022, -0.039, 13.075], [-7.552, 5.77, 16.542], [-11.013, 6.194, 16.455], [-14.451, 6.563, 16.434], [-17.848, 6.952, 16.033], [-21.309, 7.423, 15.727], [-24.896, 8.126, 15.386], [-9.338, 8.72, 15.698], [-12.897, 9.098, 15.849], [-16.293, 4.072, 16.36], [-19.816, 4.546, 16.465], [-23.278, 5.159, 16.554], [-9.628, 4.925, 18.973], [-13.1, 5.443, 19.008], [-16.667, 6.008, 19.023], [-20.151, 6.51, 19.008], [-23.661, 7.016, 19.027], [-7.997, 7.499, 19.038], [-11.44, 7.977, 18.994], [-14.872, 8.448, 19.033], [-18.322, 8.9, 18.975], [-21.793, 3.947, 18.983], [-25.284, 4.418, 18.967], [-8.252, 4.105, 21.688], [-11.734, 4.598, 21.688], [-15.216, 5.09, 21.688], [-18.697, 5.582, 21.688], [-22.179, 6.075, 21.688], [-25.66, 6.567, 21.688], [-9.993, 7.059, 21.688], [-13.475, 7.552, 21.688], [-16.956, 8.044, 21.688], [-20.438, 8.536, 21.688], [-23.92, 9.029, 21.688], [-8.421, 6.022, 24.387], [-11.903, 6.514, 24.387], [-15.385, 7.007, 24.387], [-18.866, 7.499, 24.387], [-22.348, 7.992, 24.387], [-25.83, 8.484, 24.387], [-10.162, 8.976, 24.387], [-13.644, 4.053, 24.387], [-17.125, 4.545, 24.387], [-20.607, 5.037, 24.387], [-24.089, 5.53, 24.387]]}, "structure_relaxed_by_DFT": {"cell_angstrom": [[0.0, 5.416, 0.0], [-19.149, 0.0, 0.0], [0.0, 0.0, 29.887]], "elements": ["F", "F", "F", "F", "F", "F", "F", "F", "F", "F", "Ca", "Ca", "Ca", "Ca", "Ca", "F", "F", "F", "F", "F", "F", "F", "F", "F", "F", "Ca", "Ca", "Ca", "Ca", "Ca", "F", "F", "F", "F", "F", "F", "F", "F", "F", "F", "Ca", "Ca", "Ca", "Ca", "Ca", "F", "F", "F", "F", "F", "F", "F", "F", "F", "F", "Ca", "Ca", "Ca", "Ca", "Ca", "F", "F", "F", "F", "F", "F", "F", "F", "F", "F", "Ca", "Ca", "Ca", "Ca", "Ca", "In", "In", "In", "In", "In", "In", "In", "In", "In", "In", "In", "In", "In", "In", "In", "In", "In", "In", "In", "In", "In", "In", "In", "In", "In", "In", "In", "In", "In", "In", "In", "In", "In", "In", "In", "In", "In", "In", "In", "In", "In", "In", "In", "In"], "positions_angstrom": [[-13.404, 4.127, 5.501], [-9.575, 4.127, 5.501], [-5.745, 4.127, 5.501], [-1.915, 4.127, 5.501], [-17.234, 4.127, 5.501], [-13.404, 1.294, 5.5], [-9.575, 1.294, 5.5], [-5.745, 1.294, 5.5], [-1.915, 1.294, 5.5], [-17.234, 1.294, 5.5], [-15.319, 0.002, 5.657], [-11.49, 0.002, 5.657], [-7.66, 0.002, 5.657], [-3.83, 0.002, 5.657], [-0.0, 0.002, 5.657], [-15.319, 1.362, 7.443], [-11.49, 1.362, 7.443], [-7.66, 1.362, 7.443], [-3.83, 1.362, 7.443], [-0.0, 1.362, 7.443], [-15.319, 4.058, 7.443], [-11.49, 4.058, 7.443], [-7.66, 4.058, 7.443], [-3.83, 4.058, 7.443], [-0.0, 4.058, 7.443], [-13.404, 2.71, 7.361], [-9.574, 2.71, 7.361], [-5.745, 2.71, 7.361], [-1.915, 2.71, 7.361], [-17.234, 2.71, 7.361], [-13.404, 4.062, 9.341], [-9.574, 4.062, 9.341], [-5.745, 4.062, 9.341], [-1.915, 4.062, 9.341], [-17.234, 4.062, 9.341], [-13.404, 1.354, 9.341], [-9.574, 1.354, 9.341], [-5.745, 1.354, 9.341], [-1.915, 1.354, 9.341], [-17.234, 1.354, 9.341], [-15.319, 0.0, 9.342], [-11.489, 0.0, 9.342], [-7.66, 0.0, 9.342], [-3.83, 0.0, 9.342], [0.0, 0.0, 9.342], [-15.329, 1.357, 11.242], [-11.483, 1.369, 11.231], [-7.638, 1.363, 11.244], [-3.822, 1.345, 11.265], [-0.022, 1.342, 11.266], [-15.301, 4.059, 11.25], [-11.475, 4.069, 11.265], [-7.665, 4.065, 11.258], [-3.845, 4.046, 11.238], [0.001, 4.044, 11.234], [-13.407, 2.705, 11.302], [-9.581, 2.705, 11.29], [-5.745, 2.708, 11.268], [-1.905, 2.711, 11.283], [-17.226, 2.704, 11.308], [-13.385, 4.11, 13.226], [-9.56, 4.072, 13.239], [-5.753, 4.091, 13.177], [-1.922, 4.126, 13.124], [-17.226, 4.11, 13.144], [-13.403, 1.298, 13.132], [-9.562, 1.292, 13.131], [-5.729, 1.339, 13.2], [-1.924, 1.348, 13.252], [-17.243, 1.301, 13.188], [-15.315, 0.005, 13.068], [-11.506, 0.03, 13.065], [-7.671, 0.017, 13.067], [-3.821, -0.03, 13.066], [0.035, -0.033, 13.069], [-7.638, 5.823, 16.45], [-11.077, 6.327, 16.404], [-14.58, 6.751, 16.314], [-18.051, 7.154, 16.082], [-21.424, 7.606, 15.586], [-24.822, 8.092, 15.446], [-9.175, 8.637, 15.667], [-12.775, 9.168, 16.03], [-16.393, 4.231, 16.29], [-19.988, 4.721, 16.419], [-23.412, 5.272, 16.457], [-9.719, 5.011, 18.817], [-13.233, 5.556, 18.849], [-16.79, 6.115, 18.863], [-20.329, 6.661, 18.838], [-23.79, 7.137, 18.841], [-8.111, 7.617, 18.855], [-11.562, 8.1, 18.87], [-15.004, 8.567, 18.874], [-18.463, 9.018, 18.849], [-21.938, 4.051, 18.845], [-25.397, 4.511, 18.835], [-8.214, 3.994, 21.434], [-11.696, 4.486, 21.434], [-15.177, 4.979, 21.434], [-18.659, 5.471, 21.434], [-22.141, 5.963, 21.434], [-25.622, 6.456, 21.434], [-9.955, 6.948, 21.434], [-13.437, 7.44, 21.434], [-16.918, 7.933, 21.434], [-20.4, 8.425, 21.434], [-23.882, 8.918, 21.434], [-8.383, 5.911, 24.133], [-11.865, 6.403, 24.133], [-15.346, 6.896, 24.133], [-18.828, 7.388, 24.133], [-22.31, 7.88, 24.133], [-25.791, 8.373, 24.133], [-10.124, 8.865, 24.133], [-13.606, 3.941, 24.133], [-17.087, 4.434, 24.133], [-20.569, 4.926, 24.133], [-24.051, 5.418, 24.133]]}, "run_times": ["search of a film's placings with PET-MAD (119 atoms): 150 s on 16 vCPUs (AMD EPYC).", "r²SCAN+rVV10 relaxation of a slab, 5 runs (44 to 119 atoms): 34 to 580 s each on 16 vCPUs (AMD EPYC).", "r²SCAN+rVV10 levels of a slab (119 atoms): 90 s on 16 vCPUs (AMD EPYC)."]}